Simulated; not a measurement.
{"material": "amorphous Si₂₅Sb₁₅Se₆₀", "nominal_atomic_percent": {"Sb": 15.0, "Se": 60.0, "Si": 25.0}, "how_its_cells_were_made": "A learned potential (a NEP) cooled 6 melts of about 100 atoms (starting temperature 1200 K) at 0.7 K/ps, under 0.3 GPa, and another, PET-MAD, annealed them. VASP, in r²SCAN+rVV10 without spin, then relaxed each glass's atoms and volume at 0 K. The melts were cooled under a load, which was chosen to bring six trial glasses near their measured densities. So fast a quench leaves more disorder than a real glass has, and the composition may really crystallise or unmix.", "cell": "Number 3 of 6. One cell's values scatter about the glass's.", "atoms_in_the_cell": {"Sb": 14, "Se": 58, "Si": 24}, "structure": {"method": "A learned potential's quench, last relaxed in r²SCAN+rVV10 by our DFT code.", "cubic_cell_side_angstrom": 14.583, "positions_angstrom": {"Sb": [[0.09, 9.22, 11.09], [10.99, 8.12, 9.5], [8.14, 4.75, 5.96], [8.25, 2.68, 1.14], [6.91, 13.9, 5.58], [13.69, 8.51, 8.53], [11.03, 4.63, 5.49], [11.45, 10.93, 12.61], [2.87, 3.06, 1.15], [4.57, 0.66, 1.47], [2.44, 2.15, 7.19], [6.06, 2.06, 5.39], [2.56, 10.14, 9.85], [1.01, 6.47, 11.47]], "Se": [[14.13, 7.67, 2.6], [6.87, 9.41, 3.83], [4.13, 0.21, 7.62], [6.6, 1.89, 13.77], [5.44, 12.15, 9.32], [9.61, 11.51, 6.92], [5.72, 3.06, 9.56], [3.18, 14.34, 3.53], [12.92, 11.08, 8.62], [13.43, 5.41, 12.53], [3.57, 10.54, 12.21], [4.03, 11.36, 5.35], [0.99, 9.93, 14.58], [4.01, 0.21, 11.48], [12.84, 2.54, 10.03], [10.58, 3.73, 3.06], [12.3, 9.4, 5.24], [14.53, 4.29, 5.82], [9.24, 0.29, 5.13], [14.01, 4.37, 1.87], [3.49, 3.67, 12.46], [12.8, 13.87, 0.8], [11.24, 8.38, 12.04], [4.11, 6.6, 9.85], [9.51, 0.43, 1.28], [5.77, 9.21, 7.63], [13.53, 14.01, 11.75], [6.57, 12.7, 12.88], [7.15, 9.61, 11.29], [9.42, 10.78, 14.22], [0.17, 2.08, 13.58], [6.61, 13.09, 3.11], [3.44, 7.27, 2.87], [1.9, 13.58, 14.38], [2.68, 3.29, 3.72], [4.79, 4.85, 0.84], [0.07, 5.67, 9.17], [4.14, 11.29, 1.4], [8.92, 7.39, 6.34], [0.32, 0.67, 6.9], [1.61, 7.78, 5.82], [1.66, 12.57, 9.49], [9.95, 8.01, 2.68], [7.4, 6.17, 8.99], [13.57, 1.17, 3.68], [11.1, 2.12, 13.16], [9.78, 11.78, 3.22], [1.83, 2.59, 9.67], [6.8, 5.44, 12.44], [6.16, 2.38, 2.86], [7.5, 5.58, 3.56], [11.59, 2.39, 6.7], [10.88, 5.49, 9.6], [4.78, 5.79, 6.22], [0.75, 11.56, 3.1], [12.47, 13.09, 5.54], [9.89, 12.12, 10.92], [12.25, 10.22, 1.38]], "Si": [[10.23, 12.86, 5.19], [5.58, 11.25, 11.43], [14.41, 14.41, 13.84], [5.22, 9.37, 5.41], [12.48, 2.69, 2.37], [11.58, 1.25, 0.65], [8.3, 11.32, 12.34], [3.78, 7.56, 5.11], [13.63, 2.17, 5.74], [5.51, 3.89, 13.52], [8.29, 7.62, 4.21], [0.8, 4.58, 3.71], [11.86, 11.2, 6.66], [5.88, 5.2, 10.37], [11.06, 9.9, 3.35], [1.9, 11.69, 1.13], [3.68, 13.6, 9.53], [4.46, 12.45, 3.37], [13.06, 1.65, 12.09], [12.89, 4.82, 10.41], [1.35, 6.88, 3.72], [3.84, 2.32, 10.65], [14.39, 9.82, 1.94], [5.48, 7.0, 8.03]]}}, "density": {"method": "The volume that VASP's r²SCAN+rVV10 gave after the learned potential's quench.", "known_error": "It was about 4% under the measured density in 32 chalcogenide glasses and films.", "g_per_cm3": 3.73}, "thermal_conductivity": {"method": "Calculated by the harmonic theory of Allen and Feldman, in r²SCAN+rVV10 without spin, by our plane-wave PAW DFT code. That relaxed the cell's atoms again at its volume, to 0.003 eV/Å, and found its force constants by perturbation theory, at 300 eV and Γ. They were interpolated to 4×4×4 wavevectors, with the long-ranged forces of the Born charges. A mode's diffusivity sums its couplings to the others by the heat flux, and we gave that sum's delta function a Gaussian's standard deviation of 0.48 meV, which is four spacings of the lower half of the modes. The modes have Bose–Einstein statistics, and the structure is frozen at every temperature. Anharmonicity, the long free paths of sound waves, any electrons' heat and a film's interfaces are left out.", "known_error": "It usually reads low, and it failed its check on changes. For about 35 chalcogenide glasses and films at room temperature, it gave a median of about 0.75 of the measured value, and 0.6 to 1.15 for eight in ten. Most bulk selenides read about 0.7, as did Ge₂Sb₂Te₅, the best-measured film, while one laboratory's films and two Te-rich glasses mostly read high. It followed the changes among bulk Ge–Ga–Se glasses, but among like tellurides it did worse than assuming none. Other temperatures are unchecked, and many such glasses soften or crystallise below 600 K.", "at_300_k_w_per_m_k": 0.139, "along_x_y_and_z_at_300_k_w_per_m_k": [0.153, 0.153, 0.111], "by_temperature_w_per_m_k": {"100 K": 0.118, "150 K": 0.128, "200 K": 0.133, "250 K": 0.137, "300 K": 0.139, "400 K": 0.142, "500 K": 0.143, "600 K": 0.144}}, "dielectric_response": {"method": "Perturbation theory in r²SCAN+rVV10 by our DFT code, on one shifted k-point, with the ions' part from the harmonic modes at Γ. One soft mode can dominate that part in a cell.", "known_error": "These weren't checked against measurements, and defect levels in a quenched cell's gap can inflate them. In 99 chalcogenide cells the electronic constant was a median 6% above that of a method in VASP, and the static one 9%.", "electronic_dielectric_constant": 5.79, "static_dielectric_constant": 8.41, "mean_born_charges_e": {"Sb": 1.48, "Se": -1.31, "Si": 2.31}}, "run_times": ["r²SCAN+rVV10 relaxation, perturbation theory with a field and Allen–Feldman sums in our DFT code (96 atoms): 879 s on 16 vCPUs (AMD EPYC)."]}